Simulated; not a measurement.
{"formula": "Y3Ni8Pd", "space_group": "R3m", "property": "magnetocrystalline anisotropy and orbital moments", "method": {"name": "r²SCAN with spin–orbit coupling, in the projected form, by second variation, summed by tetrahedra, without the spins' canting", "program": "dft", "known_error": "On 20 ferromagnetic metals in our tests, given their measured structures and orders, it had the measured easy direction for 16 and the anisotropy constant within a factor of two for 10, but another order can reverse its sign. r²SCAN has no unique form for spins that can tilt. On 60 random magnets with small cells, in the DFT code but with smearing, older PAW data and coarser k-meshes, the spin–orbit part in its multicollinear form, which we trust less, differed from the projected form's by a median of 21%, and had the other sign for 6."}, "notes": ["The anisotropy is for 0 K, and includes the dipolar energy. We haven't tested the orbital moments against measurements.", "An element's sites are numbered as they come in the structure."], "caution": "The crystal's structure or ground state is in some doubt; see the notes after the results.", "values": {"anisotropy_constant_MJ_per_m3": -0.066, "anisotropy_energy_meV_per_magnetic_atom": -0.0088, "easy_plane_at_right_angles_to": "c", "direction_is_clear_of_the_k_point_error": true, "spin_magnetisation_T": 0.11, "orbital_moments_μB": {"spins along c": {"Y2": -0.003, "Y3": -0.002, "Ni1": 0.028, "Ni2": 0.018, "Ni3": 0.019, "Ni4": 0.021, "Pd": 0.004}, "spins along a": {"Y2": -0.002, "Y3": -0.002, "Ni1": 0.037, "Ni2": 0.018, "Ni3": 0.021, "Ni4": 0.02, "Pd": 0.006}}}, "structure": {"cell": {"a": 4.947, "c": 24.354}, "sites": [["Y", "3a", 0, 0, 0], ["Y", "3a", 0, 0, 0.1308], ["Y", "3a", 0, 0, 0.5189], ["Ni", "3a", 0, 0, 0.3201], ["Ni", "3a", 0, 0, 0.82], ["Ni", "9b", 0.1676, 0.8324, 0.4026], ["Ni", "9b", 0.1687, 0.8313, 0.9037], ["Pd", "3a", 0, 0, 0.6381]], "relaxed_in": "r²SCAN", "starting_structure": "a calculated one from the Alexandria database"}, "ground_state": {"method": "r²SCAN", "program": "dft", "energy_above_hull_meV_per_atom": 55, "magnetic_order": "ferromagnetic"}, "notes_on_the_results": {"notes": ["Spin–orbit coupling is added to the collinear state by second variation. In r²SCAN the spin moments within atomic spheres are Y1 −0.04, Y2 −0.06, Y3 −0.05, Ni1 0.36, Ni2 0.26, Ni3 0.26, Ni4 0.27 μB.", "The spins lie in the plane at right angles to c. Along c they cost 0.0088 meV per magnetic atom more, so K = −0.066 MJ/m³, to within about 0.028 from the k-points and how they are summed.", "In meV per magnetic atom, the energy along a less that along c is made of −0.0092 from spin–orbit coupling in second variation with smearing, +0.0003 from removing the smearing and +0.0001 from the dipolar fields between the atoms (without a sample's shape). Half the change in each element's spin–orbit energy is Y +0.0008, Ni −0.0086, Pd −0.0010. That splits what two elements cause together equally between them, and would add up to the first part if second order were exact.", "Orbital moments are means over a site's atoms, projected on orthogonalised (Löwdin) atomic orbitals, in second variation, and positive where parallel to the atom's spin.", "The anisotropy field 2|K|/M would be 1.45 T, but no field, magnetic hardness or energy product is given as a value where μ₀M is under 0.2 T.", "The dipolar part is summed over the spin density of the run without spin–orbit coupling. It leaves out each atom's field on itself, taking an atom to be all the points that lie nearest to it.", "In its projected form, r²SCAN sees the spin density only along the direction that is being tested, so a tilt of the spins away from that direction has no exchange field. Symmetry lets the spins cant when they lie along some of these directions. The projected form leaves out the energy of that canting, which can exceed the whole anisotropy, and reverse its sign.", "The finest k-mesh has 2,048 points. The directions' energies are summed on it by tetrahedra, which have no smearing but converge more slowly with the k-mesh. The density, the spin and orbital moments and the elements' shares have a Gaussian smearing of 0.1 eV. The PAW data and the cutoff, of 528 eV, are the defaults of the DFT code.", "The remaining notes are on the crystal's structure and ground state.", "DFT often gives a metal weak moments that the real one lacks, so this one's may not be real."]}, "run_times": {"this_property": ["r²SCAN single point (12 atoms, 256 k-points, spin-polarised): 1.9 min on 4 vCPUs (Intel Xeon).", "NumPy and SciPy, dipolar sum over the spin density: 14 s on 4 vCPUs (Intel Xeon).", "r²SCAN single point with force-theorem magnetic anisotropy, continued from the converged state (12 atoms, 256 k-points, 2,048-point k-mesh for the non-self-consistent bands, spin-polarised): 19 min on 4 vCPUs (Intel Xeon).", "Together these used 84 vCPU-minutes."]}}